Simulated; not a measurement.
{"formula": "LaIrPt", "space_group": "Imma", "property": "electric field gradients and quadrupole couplings", "method": {"name": "r²SCAN", "program": "dft", "known_error": "These runs use's own PAW data, which differ from the ground state's."}, "notes": ["The gradients are for atoms at rest. Vzz is the tensor's principal value of largest size. A coupling is the size of eQVzz/h, for the isotope's tabulated quadrupole moment Q (Stone, IAEA, INDC(NDS)-0833, 2021).", "Spin–orbit coupling is left out, which can move the gradients at and beside Ir and Pt. In our tests it moved some heavy elements' by next to nothing, and Bi's in Bi₂Se₃ by over half.", "We haven't compared a gradient at Pt with measurement, so the known error doesn't cover it."], "caution": "Some of these results are doubtful; see the notes after them.", "structure": {"cell": {"a": 5.449, "b": 5.5, "c": 7.77}, "sites": [["La", "4e", 0, 0.25, 0.627], ["Ir", "4a", 0, 0, 0], ["Pt", "4c", 0.25, 0.25, 0.25]], "relaxed_in": "r²SCAN", "starting_structure": "a calculated one from the Alexandria database"}, "values": {"sites": {"La": {"Vzz_1e21_V_per_m2": null}, "Ir": {"Vzz_1e21_V_per_m2": -21.3, "asymmetry": 0.03, "Vzz_axis": "at 36° to its shortest bond (to Pt)", "isotope": "191Ir", "quadrupole_coupling_size_MHz": 421, "highest_NQR_line_MHz": 210}, "Pt": {"Vzz_1e21_V_per_m2": -26.5, "asymmetry": 0.04}}}, "ground_state": {"method": "r²SCAN", "program": "dft", "energy_above_hull_meV_per_atom": 17, "magnetic_order": "none"}, "notes_on_the_results": {"notes": ["In 10²¹ V/m², Vzz comes out as +0.11 (asymmetry 0.98) at La. That isn't given as a value, since it changes much with the k-points.", "Among the atoms of Ir, Vzz lies along 2 different directions.", "By Löwdin's projections in the DFT code, Ir's d orbitals hold 8.03 electrons, and dxy + dx²−y² − (dxz + dyz)/2 − dz² is +0.24, with z along the axis of Vzz. These counts move charge from anions to cations, so they compare only between sites with like neighbours, and to about 0.03 electron. A positive imbalance makes Vzz more positive, but uneven p orbitals, which aren't counted, often outweigh it.", "The gradient at Pt is what is left of large parts that cancel.", "The gradient at Ir is less sure than the known error says.", "At Pt, a coarser mesh of k-points may change the gradient by up to a quarter, or by 0.04 × 10²¹ V/m² where it is small.", "Where the asymmetry is near 1, Vzz's sign and axis say little."]}, "run_times": {"this_property": ["r²SCAN single point with electric field gradients (6 atoms, 15×15×15 k-mesh): 1.8 min on 4 vCPUs (Intel Xeon).", "r²SCAN single point with electric field gradients on a coarser k-mesh as a check (6 atoms, 1,536 k-points): 43 s on 4 vCPUs (Intel Xeon).", "r²SCAN single point (6 atoms, 9×9×9 k-mesh): 30 s on 4 vCPUs (AMD EPYC).", "Together these used 12 vCPU-minutes."]}}